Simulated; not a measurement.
{"formula": "SrLa2GeN", "space_group": "P4/mmm", "property": "optical response and colour of a metal", "method": {"name": "r²SCAN+rVV10", "program": "dft", "known_error": "In our tests on 21 metals, its reflectance near 633 nm missed the measured one by 4 percentage points in the median, but by 19 to 28 in copper, TiN and AuAl₂, and in an earlier test by 38 in VN."}, "notes": ["The spectrum is that of independent particles, without local fields or spin–orbit coupling. The free electrons' damping isn't calculated, but taken as 0.1 eV. The transitions between bands are smeared by 0.1 eV, and their lifetimes, which would smooth peaks and dips, are left out.", "A reflectance is a flat surface's at normal incidence, and the colour is that of its mirror reflection in daylight. They and ε are means over polarisations. The film is free-standing and has that mean ε, and the sunlight is AM1.5G. The sphere is far smaller than the wavelength, and a value for a range is a mean over photon energy.", "r²SCAN+rVV10 misplaces the f levels of La, so the transitions from or to them are unreliable.", "The lowest plasmon is taken as the first energy at which ε₁ rises through zero with an ε₂ under 2, or under 5 if that zero is sharp. The strongest peak of energy loss can lie far higher. Over 8 eV ε₁ often grazes zero, so the plasmon can be many eV wide, and another zero could have counted. Its energy hasn't been tested against measurement."], "values": {"unscreened_plasma_energy_of_free_electrons_eV": 3.39, "least_unscreened_plasma_energy_over_polarisations_eV": 3.06, "polarisation_of_plasmon_and_onset": "across c", "lowest_plasmon_eV": 11.55, "interband_onset_eV": null, "reflectance_percent": {"450 nm": 45, "550 nm": 38, "633 nm": 39, "650 nm": 38}, "permittivity_at_633_nm": {"ε1": 7.6, "ε2": 12}, "interband_ε2": {"0.5 eV": 19, "0.75 eV": 16, "1 eV": 9.8, "1.25 eV": 6.3, "1.5 eV": 8.8, "2 eV": 12, "3 eV": 12, "5 eV": 6.5}, "colour_CIELAB": {"L*": 69, "a*": 3, "b*": -6, "C*": 7}, "sunlight_absorbed_by_an_opaque_piece_percent": 57, "daylight_through_a_10_nm_film_percent": 35, "width_of_hyperbolic_range_eV": 0.0, "absorption_of_a_small_sphere_in_water_um2_per_um3": {"400 to 700 nm": 14, "700 to 1350 nm": 9.0}, "mean_interband_ε2_from_800_to_2500_nm": 11}, "structure": {"cell": {"a": 5, "c": 5.092}, "sites": [["Sr", "1a", 0, 0, 0], ["La", "2e", 0, 0.5, 0.5], ["Ge", "1c", 0.5, 0.5, 0], ["N", "1b", 0, 0, 0.5]], "relaxed_in": "r²SCAN+rVV10", "starting_structure": "a calculated one from the Alexandria database"}, "ground_state": {"method": "r²SCAN+rVV10", "program": "dft", "energy_above_hull_meV_per_atom": 83, "magnetic_order": "none"}, "notes_on_the_results": {"notes": ["The free electrons' plasma energy is 3.39 eV (3.5 across c and 3.1 along c). The plasmon is given for light polarised across c, where the crystal conducts best. That polarisation's ε₁ first rises through zero at 1.17 eV, but with an ε₂ of 6.3 that is too damped to count as a plasmon. The lowest zero that is sharp, or has little loss, is the plasmon at 11.55 eV. By axis, the lowest plasmons are: none under 8 eV (a zero at 1.17 eV is too damped) across c and 7.11 eV (a zero at 0.69 eV is too damped) along c.", "Up to 8 eV, the mean ε₂ of the transitions between bands has a local peak of 16 at 2.6 eV. For light polarised across c, the ε₂ of the transitions between bands is already over 1 at 0.3 eV, the lowest energy that is looked at, so no onset is given. A clear window, in which it stays under 1 just above the plasmon, is looked for only where the plasmon lies under 5 eV.", "At 633 nm, depending on the polarisation, it reflects 38% across c and 41% along c, a contrast of 3 points.", "Between 0.5 and 5 eV, a small sphere of it in water absorbs with its most prominent peak at 1.12 eV, where its cross-section for each volume is 15 μm² per μm³ and ε is −2.3 + 6.7i for the polarisation that absorbs most. By 5 eV that cross-section has risen further, to 73. The sphere's plasmon needs ε₁ near −3.5 and a small ε₂.", "From 7.12 eV to 8 eV, the highest that is looked at, ε₁ is negative for one polarisation and positive for another, and that is the widest of several such stretches. But to count as hyperbolic it has to be larger in size than ε₂ in both, and no such range is 0.05 eV wide. Within that stretch it comes nearest at 7.92 eV, where ε is −0.77 + 3.6i across c and 1.2 + 1.2i along c."]}, "run_times": {"this_property": ["r²SCAN+rVV10 single point with independent-particle optics (5 atoms, 432 k-points, 95 bands, k·p interpolation between the k-points): 47 s on 4 vCPUs (Intel Xeon)."]}}